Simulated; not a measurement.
{"formula": "Ca4YbO(BO3)3", "space_group": "Cm", "property": "magnetic ground state among collinear orders", "method": {"name": "r²SCAN", "program": "dft", "known_error": "On compounds of Ce, Yb and the actinides in our tests, it told rightly whether a magnet has a net moment or is an antiferromagnet in 29 of 41, and gave moments to 30 of 43 that have no magnetic order."}, "notes": ["The moments are spins alone, and a site's is that within a sphere whose radius is about 0.4 of its atom's shortest bond.", "A label such as O1 counts that element's sites, in the structure's order.", "The values with spin–orbit coupling rest on a further run, with no atom moved and the spins started along c. All the others leave it out.", "r²SCAN binds trivalent Yb too weakly, by about 0.6 eV for each Yb atom beyond its usual error, and divalent YbCl₂ by 0.4, in our tests against measurement. It also puts Yb's filled 4f levels too high, which narrows the gap of a compound of divalent Yb or closes it.", "Beside the open 4f shell of trivalent Ce, Eu or Yb, the gap in r²SCAN usually opens at the 4f levels, and was 4 to 8 times too narrow in our tests on five oxides.", "With spin–orbit coupling a gap in r²SCAN is usually too narrow, so it needn't be nearer the real one than the gap without."], "caution": "Some of these results are doubtful; see the notes after them.", "structure": {"cell": {"a": 8.028, "b": 15.98, "c": 3.497, "beta": 101.17}, "sites": [["Ca", "4b", 0, 0.1117, 0], ["Ca", "4b", 0.1192, 0.3165, 0.3235], ["Yb", "2a", 0.3632, 0, 0.6778], ["B", "2a", 0.7288, 0, 0.3711], ["B", "4b", 0.3081, 0.1932, 0.7534], ["O", "2a", 0.1935, 0, 0.0979], ["O", "2a", 0.5534, 0, 0.275], ["O", "4b", 0.148, 0.1732, 0.5573], ["O", "4b", 0.3156, 0.4254, 0.4189], ["O", "4b", 0.332, 0.2677, 0.9527], ["O", "4b", 0.4432, 0.1396, 0.7468]], "relaxed_in": "r²SCAN", "starting_structure": "a calculated one from the Open Quantum Materials Database"}, "values": {"magnetic_order": "ferromagnetic", "kind_of_order_is_decided_in_this_method": false, "net_moment_μB_per_formula_unit": 1.0, "magnetisation_T": 0.053, "site_moments_μB": {"Yb": 0.93, "O1": 0.04}, "with_spin_orbit": {"sizes_of_spin_moments_μB": {"Yb": 0.85}, "net_spin_moment_μB_per_formula_unit": 0.91}, "without_it_on_the_same_k_points": {"sizes_of_spin_moments_μB": {"Yb": 0.93}, "net_spin_moment_μB_per_formula_unit": 1.0}, "list_of_orders": [{"order": "spins opposed in none of the Yb–Yb pairs at 3.50 Å, all at 8.03 Å and half at 8.94 Å", "energy_meV_per_magnetic_atom": -0.1}, {"order": "spins opposed in none of the Yb–Yb pairs at 3.50 Å, none at 8.03 Å and all at 8.94 Å", "energy_meV_per_magnetic_atom": -0.1}, {"order": "parallel spins", "energy_meV_per_magnetic_atom": 0}, {"order": "spins opposed in half of the Yb–Yb pairs at 3.50 Å, all at 8.03 Å and half at 8.94 Å", "energy_meV_per_magnetic_atom": 0.3}, {"order": "spins opposed in all of the Yb–Yb pairs at 3.50 Å, all at 8.03 Å and half at 8.94 Å", "energy_meV_per_magnetic_atom": 0.9}]}, "ground_state": {"method": "r²SCAN", "program": "dft", "energy_above_hull_meV_per_atom": 9}, "notes_on_the_results": {"notes": ["By their coarse meshes of k-points, the list's energies can be several meV off.", "The magnetic order is undecided, since the lowest states are too close to rank with confidence. One of them has opposed spins and no net moment, and the values are for another.", "This is the lowest state found from eight collinear starts. The list's distances and energies, per Yb, are from rougher runs with fewer k-points, on the structure relaxed from parallel spins. With the full k-points, and relaxed only where that promised a gain, the best other state lies within 0.1 meV per Yb of it. In the rougher runs, an opposed order at +0.9 meV per Yb has a gap in r²SCAN that is 0.13 eV wider than parallel spins'. The list leaves out further states, from +1.1 up."]}}